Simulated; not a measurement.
{"material": "amorphous Hf₈₅Ti₁₅ oxide", "family": "amorphous high-κ oxides", "design": {"base": "Hf", "second": "Ti", "second_percent": 15, "third": null, "third_percent": 0, "fourth": null, "fourth_percent": 0, "nitrogen": 0}, "nominal_atomic_percent": {"Hf": 28.33, "O": 66.67, "Ti": 5.0}, "method": "One cell of this glass, which learned potentials quenched from the melt and DFT then relaxed. One cell's values scatter about the glass's. Springs kept the hot anions from pairing. So fast a quench leaves more disorder than a real glass has, and the composition may really crystallise or unmix. VASP then calculated the cells in r²SCAN+rVV10 at one k-point, without spin. A cell counts as relaxed if no force is over 0.15 eV/Å. A learned potential proposes how the ions follow a strain or a field, and directions in which it slides are pinned. That can leave one cell's modulus a fifth too high. The moduli are Voigt's averages, an upper bound. Neighbours are counted within 1.32 times the cation's usual distance to its three nearest anions, and their means are over the cations. The mean bond length averages each kind of bond's median. The formation energy is from the elements' crystals and molecules, whose runs had their own cutoff and k-meshes, with no correction. The electrons' responses are plain r²SCAN's. The spectrum is of independent electrons on a finer mesh, with the empty bands raised by HSE06's shift. Tauc's line is fitted where α is 30,000 to 200,000 per cm, and no gap is given where it ends well below the cells' lowest transitions. The index is at 633 nm, from ε∞ in a finite field, with that spectrum's dispersion.", "check_against_measurements": {"summary": "Against measurements on dense films and bulk glasses of oxides and oxynitrides, this method's mean error, and its root-mean-square error in a change, were: density 1% low and 5% (45 cases); Young's modulus 18% low and 21% (29 cases); index 1% high and 3% (34 cases); dielectric constant κ 3% low and 37% (76 cases); Tauc gap 13% low and 23% (31 cases, and 1 with no value). Over amorphous materials of all sorts, they were 1% high and 2% for 50 bond lengths, and 1% high and 13% for 53 coordination numbers. No formation energy or thermal conductivity was compared.", "properties": {"density": {"bar": "met", "least_change_taken_as_resolved": "12%"}, "Young's modulus": {"bar": "missed, with an error in a change of 21% (23% among films), against a bar of 11% and 64% for predicting no change", "least_change_taken_as_resolved": "26%"}, "refractive index": {"bar": "missed, with an error in a change of 4.1% among films, against a bar of 3.5% and 19% for predicting no change", "least_change_taken_as_resolved": "7%"}, "dielectric constant κ": {"bar": "missed, with an error in a change of 37% (45% among films), against a bar of 15% and 90% for predicting no change", "least_change_taken_as_resolved": "57%"}, "Tauc gap": {"bar": "missed, with an error in a change of 23%, against a bar of 9% and 39% for predicting no change", "least_change_taken_as_resolved": "26%"}, "mean bond length": {"bar": "missed, with an error in a change of 2.7% among films, against a bar of 2% and 22% for predicting no change", "least_change_taken_as_resolved": "4%"}, "mean coordination number": {"bar": "missed, with an error in a change of 13% (15% among films), against a bar of 10% and 69% for predicting no change", "least_change_taken_as_resolved": "17%"}}}, "atoms_in_the_cell": {"Hf": 28, "O": 66, "Ti": 5}, "density_g_per_cm3": 8.989, "youngs_modulus_gpa": 166.45, "mean_coordination": 6.455, "mean_bond_length_angstrom": 2.085, "formation_energy_ev_per_atom": -3.676, "static_dielectric_constant": 23.03, "refractive_index": 2.171, "tauc_gap_ev": 4.225, "bulk_modulus_gpa": 154.161, "shear_modulus_gpa": 63.047, "electronic_dielectric_constant": 4.555, "hse06_gap_between_levels_at_gamma_ev": 4.306, "failures": [], "structure_from_the_learned_potential": {"cubic_cell_side_angstrom": 10.546, "positions_angstrom": {"Hf": [[6.662, 9.14, 3.973], [0.717, 7.534, 10.323], [4.197, 1.794, 9.889], [4.363, 7.251, 1.504], [6.365, 9.872, 10.068], [8.008, 7.002, 1.902], [9.966, 4.538, 0.254], [1.339, 5.576, 6.352], [4.536, 4.158, 2.565], [2.299, 9.623, 3.893], [6.56, 1.662, 6.982], [7.506, 2.277, 3.352], [4.616, 1.073, 2.556], [6.742, 4.424, 0.111], [1.33, 2.545, 7.85], [9.611, 8.055, 4.571], [3.792, 7.365, 8.903], [1.366, 5.275, 2.921], [8.977, 3.643, 7.584], [6.67, 5.435, 5.553], [3.048, 2.349, 5.066], [8.362, 6.978, 8.863], [4.421, 4.327, 7.807], [9.731, 9.899, 1.708], [1.619, 1.986, 1.89], [9.962, 1.286, 4.856], [3.897, 10.432, 6.773], [0.585, 9.099, 7.223]], "O": [[10.115, 6.41, 3.365], [4.695, 8.636, 7.591], [3.596, 8.187, 3.245], [4.562, 2.013, 6.696], [3.017, 3.203, 8.84], [2.789, 7.246, 0.133], [2.668, 6.094, 7.79], [5.006, 5.777, 9.028], [5.511, 7.969, 5.195], [0.442, 9.057, 3.283], [5.47, 5.505, 1.249], [0.435, 4.594, 4.725], [2.833, 0.194, 2.247], [4.71, 5.679, 6.234], [6.214, 3.052, 1.824], [8.168, 1.872, 8.336], [8.199, 10.504, 0.25], [2.552, 3.516, 3.409], [3.698, 2.605, 1.372], [5.955, 10.344, 6.19], [4.842, 2.633, 3.955], [10.412, 1.163, 0.968], [7.896, 6.553, 4.176], [3.172, 5.671, 2.156], [2.34, 6.283, 4.657], [1.946, 8.64, 8.747], [2.159, 1.199, 6.539], [7.216, 6.774, 7.132], [7.318, 6.734, 10.516], [8.458, 5.054, 1.557], [3.34, 0.256, 8.745], [5.806, 0.685, 8.749], [8.977, 0.676, 3.162], [3.814, 0.37, 4.581], [2.597, 3.816, 6.387], [2.162, 1.449, 10.504], [7.3, 8.857, 8.542], [5.02, 8.381, 10.403], [5.161, 0.507, 0.693], [7.922, 8.838, 5.556], [6.185, 8.01, 2.309], [10.144, 6.056, 9.443], [8.431, 8.783, 2.994], [2.423, 9.147, 5.941], [5.167, 5.698, 3.85], [0.668, 6.007, 1.102], [9.917, 8.347, 8.625], [10.224, 9.958, 5.64], [5.517, 3.291, 9.489], [0.507, 0.417, 8.495], [8.14, 4.747, 9.116], [0.164, 7.333, 6.178], [0.655, 3.692, 1.653], [6.488, 3.798, 6.939], [10.365, 2.925, 9.408], [8.738, 4.907, 6.022], [10.207, 2.279, 6.571], [6.374, 0.406, 3.214], [7.808, 1.687, 5.369], [0.347, 4.399, 7.592], [1.28, 1.295, 3.941], [0.942, 9.424, 0.552], [7.229, 4.105, 4.14], [9.382, 3.045, 3.62], [9.426, 8.006, 0.838], [8.32, 2.879, 0.401]], "Ti": [[6.515, 8.554, 6.891], [4.102, 6.775, 4.784], [9.165, 4.833, 4.19], [9.104, 1.582, 10.08], [1.717, 10.412, 9.707]]}}, "structure_relaxed_by_dft": {"cubic_cell_side_angstrom": 10.515, "positions_angstrom": {"Hf": [[6.657, 9.151, 3.981], [0.72, 7.497, 10.289], [4.185, 1.79, 9.853], [4.336, 7.248, 1.519], [6.335, 9.829, 10.04], [7.946, 6.984, 1.895], [9.923, 4.521, 0.244], [1.331, 5.542, 6.345], [4.522, 4.15, 2.556], [2.272, 9.62, 3.891], [6.543, 1.663, 6.959], [7.479, 2.285, 3.316], [4.597, 1.076, 2.539], [6.691, 4.461, 0.075], [1.32, 2.493, 7.858], [9.6, 8.023, 4.558], [3.791, 7.329, 8.881], [1.36, 5.247, 2.907], [8.953, 3.625, 7.555], [6.644, 5.442, 5.537], [3.038, 2.35, 5.056], [8.346, 6.968, 8.838], [4.408, 4.306, 7.783], [9.689, 9.85, 1.699], [1.602, 1.979, 1.879], [9.921, 1.285, 4.84], [3.904, 10.404, 6.751], [0.608, 9.08, 7.202]], "O": [[10.095, 6.374, 3.374], [4.698, 8.609, 7.568], [3.57, 8.179, 3.25], [4.547, 2.01, 6.68], [3.011, 3.196, 8.81], [2.787, 7.21, 0.134], [2.654, 6.058, 7.793], [5.014, 5.73, 9.053], [5.535, 7.925, 5.173], [0.442, 9.011, 3.252], [5.481, 5.526, 1.296], [0.441, 4.545, 4.724], [2.812, 0.195, 2.217], [4.694, 5.705, 6.261], [6.179, 3.049, 1.804], [8.13, 1.855, 8.312], [8.155, 10.462, 0.261], [2.539, 3.494, 3.385], [3.678, 2.597, 1.351], [5.956, 10.313, 6.136], [4.834, 2.639, 3.948], [10.369, 1.152, 0.973], [7.871, 6.535, 4.151], [3.165, 5.665, 2.155], [2.328, 6.256, 4.646], [1.952, 8.6, 8.726], [2.15, 1.174, 6.508], [7.201, 6.761, 7.114], [7.271, 6.731, 10.472], [8.417, 5.048, 1.521], [3.313, 0.259, 8.713], [5.762, 0.655, 8.695], [8.939, 0.66, 3.157], [3.813, 0.373, 4.558], [2.61, 3.814, 6.364], [2.126, 1.473, 10.441], [7.298, 8.834, 8.519], [4.993, 8.353, 10.366], [5.144, 0.501, 0.682], [7.928, 8.82, 5.547], [6.15, 8.038, 2.305], [10.129, 6.029, 9.4], [8.406, 8.746, 2.987], [2.446, 9.102, 5.927], [5.131, 5.666, 3.877], [0.654, 5.991, 1.108], [9.9, 8.33, 8.595], [10.234, 9.92, 5.589], [5.518, 3.256, 9.432], [0.516, 0.405, 8.462], [8.121, 4.747, 9.083], [0.181, 7.307, 6.17], [0.641, 3.681, 1.639], [6.472, 3.795, 6.901], [10.311, 2.896, 9.381], [8.717, 4.917, 6.016], [10.181, 2.253, 6.567], [6.36, 0.436, 3.199], [7.805, 1.707, 5.36], [0.355, 4.355, 7.585], [1.275, 1.278, 3.919], [0.932, 9.385, 0.553], [7.222, 4.103, 4.125], [9.362, 3.031, 3.584], [9.376, 7.97, 0.819], [8.271, 2.878, 0.395]], "Ti": [[6.512, 8.54, 6.875], [4.075, 6.768, 4.799], [9.139, 4.809, 4.191], [9.048, 1.571, 10.061], [1.714, 10.378, 9.701]]}}, "run_times": ["melt and quench on the learned potential PET-MAD-S 1.6 (with VASP's single points, to correct its pressure), 6 runs (99 atoms): 3,629 to 7,085 s each on 4 vCPUs (AMD EPYC, Intel Xeon).", "r²SCAN+rVV10 relaxation in VASP, 6 runs (99 atoms): 315 to 1,862 s each on 16 vCPUs (AMD EPYC, Intel Xeon).", "r²SCAN response to a field in VASP, 4 runs (99 atoms): 804 to 1,832 s each on 16 vCPUs (AMD EPYC, Intel Xeon).", "r²SCAN+rVV10 force constants in VASP, 4 runs (99 atoms): 613 to 1,265 s each on 16 vCPUs (AMD EPYC, Intel Xeon).", "r²SCAN+rVV10 elastic constants in VASP, 6 runs (99 atoms): 1,036 to 2,099 s each on 16 vCPUs (AMD EPYC, Intel Xeon).", "HSE06 levels in VASP, 4 runs (99 atoms): 167 to 254 s each on 16 vCPUs (AMD EPYC, Intel Xeon).", "r²SCAN optical spectrum in VASP, 4 runs (99 atoms): 536 to 884 s each on 16 vCPUs (AMD EPYC, Intel Xeon)."]}